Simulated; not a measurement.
{"formula": "Tl2MgUTe4", "space_group": "P2/m", "property": "band gap", "method": {"name": "HSE06, without phonons or spin–orbit coupling", "program": "dft", "known_error": "We have no test on such magnets, and in our tests on four magnetic dioxides of actinides HSE06 missed the measured gap by 0.3 eV on average."}, "notes": ["Whether the gap is direct is judged in the zone of the magnetic cell, which is twice as large as the crystal's primitive cell and folds its bands.", "Spin–orbit coupling, which is left out, may narrow or close this gap.", "In our tests on 202 insulators with thallium, it took 0.15 eV off the gap in the median, and up to 1.0.", "HSE06 with spin–orbit coupling isn't set up here for magnets.", "The remaining notes are on the crystal's structure and ground state.", "A partly filled 5f shell has several states in r²SCAN, and a calculation can end in one that is up to 0.1 eV per atom above the lowest, with another gap and another ranking of the magnetic orders. In our tests, r²SCAN's volumes for metals with moments on uranium ran from 4% too small to 7% too large.", "DFT can miss strong correlation in the 5f bands of uranium, so the real states at the Fermi level may be quite different.", "r²SCAN+rVV10 can give a metal moments that are too large, or that the real one lacks, and can choose the wrong order."], "caution": "The crystal's structure or ground state is in some doubt; see the notes after the results.", "structure": {"cell": {"a": 7.474, "b": 4.396, "c": 8.472, "beta": 107.59}, "sites": [["Tl", "1a", 0, 0, 0], ["Tl", "1e", 0.5, 0.5, 0], ["Mg", "1f", 0, 0.5, 0.5], ["U", "1g", 0.5, 0, 0.5], ["Te", "2m", 0.2299, 0, 0.7055], ["Te", "2n", 0.2595, 0.5, 0.2832]], "relaxed_in": "r²SCAN+rVV10", "starting_structure": "a calculated one from the Alexandria database"}, "values": {"band_gap_eV": 0.84, "gap_type": "indirect", "least_direct_gap_eV": 1.29, "band_gap_with_spin_orbit_eV": null}, "ground_state": {"method": "r²SCAN+rVV10", "program": "dft", "energy_above_hull_meV_per_atom": 23, "band_gap_eV": 0.0, "band_gap_with_spin_orbit_eV": 0.0, "magnetic_order": "antiferromagnetic", "kind_of_order_is_decided_in_this_method": false}, "notes_on_the_results": {"notes": ["The structure was relaxed as a metal's, since r²SCAN+rVV10 leaves it no gap.", "The remaining notes are on the crystal's structure and ground state.", "The ground state's moments on uranium are the spins alone, without the orbital moments that spin–orbit coupling brings. The real moments on uranium, and their order, may be quite different, and in many such metals they vanish.", "The magnetic order is undecided, since the lowest states are too close to rank with confidence."]}, "run_times": {"this_property": ["HSE06 single point with band energies, 2 runs (16 atoms, 32 k-points, bands at 7 k-points, spin-polarised): 27 to 65 min each on 32 vCPUs (Intel Xeon).", "PBEsol+U single point, 2 runs (16 atoms, 6 k-points, spin-polarised): 30 s to 1.7 min each on 4 vCPUs (Intel Xeon).", "PBEsol+U search for the lowest filling of the orbitals (16 atoms, 6 k-points, spin-polarised, light settings): 11 min on 4 vCPUs (Intel Xeon).", "Together these used 50 vCPU-hours."]}}